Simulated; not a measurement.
{"formula": "Ba7Pt(BO3)6", "space_group": "R-3", "property": "refractive index and optical absorption", "method": {"name": "r²SCAN by independent particles, moved to HSE06's gap, without excitons, local fields, phonons or spin–orbit coupling", "program": "dft", "known_error": "In our tests on 54 crystals with direct gaps over 1.2 eV, it missed the refractive index measured below the gap by 3% on average, while Abbe numbers were about a quarter too high, and absorption near the edge was often only half the measured."}, "notes": ["If p, d or f levels of Pt form a band edge, spin–orbit coupling mixes them, which can brighten a weak or forbidden transition, though not one that parity forbids.", "If this gap lies between the filled and the empty d levels of Pt, excitations within that shell can absorb light far below it.", "The onsets share the error of HSE06's gap. We have no test on such crystals, and in our tests on nine compounds of Pd, Pt or Ir without moments, none an oxide, fluoride or chloride, HSE06 missed the measured gap by 0.3 eV on average, either way.", "Coordinates of k are in the reciprocal axes of the conventional cell.", "The remaining notes are on the crystal's structure and ground state.", "In our tests on compounds of Rh, Ir, Pd, Pt or Au with oxygen or a halogen, the gap in r²SCAN was typically 30 to 50% narrower than HSE06's, which may itself be too wide.", "With spin–orbit coupling a gap in r²SCAN is usually too narrow, so it needn't be nearer the real one than the gap without."], "values": {"refractive_index_at_long_wavelengths": 1.82, "electronic_permittivity": 3.32, "refractive_index_at_589_nm": 1.86, "refractive_index_at_589_nm_by_polarisation": {"across c": 1.85, "along c": 1.87}, "birefringence_at_long_wavelengths": 0.008, "birefringence_at_589_nm": 0.011, "abbe_number": 31, "onset_of_direct_absorption_at_1_per_μm_eV": 4.31, "onset_above_band_gap_eV": 0.01, "onset_of_direct_absorption_at_10_per_μm_eV": 4.35, "direct_absorption_at_589_nm_per_μm": 0, "efficiency_of_an_ideal_solar_cell_0.5_μm_thick_by_direct_absorption_percent": 0.0}, "structure": {"cell": {"a": 13.09, "c": 9.503}, "sites": [["Ba", "3a", 0, 0, 0], ["Ba", "18f", 0.0347, 0.4668, 0.2995], ["Pt", "3b", 0, 0, 0.5], ["B", "18f", 0.0561, 0.1879, 0.2555], ["O", "18f", 0.0092, 0.2536, 0.2048], ["O", "18f", 0.0261, 0.1481, 0.3964], ["O", "18f", 0.0346, 0.8668, 0.1809]], "relaxed_in": "r²SCAN", "starting_structure": "a guess, made by putting other elements into another crystal's structure, and relaxing or resizing it with learned potentials"}, "ground_state": {"method": "r²SCAN", "program": "dft", "energy_above_hull_meV_per_atom": 0, "magnetic_order": "none"}, "notes_on_the_results": {"notes": ["Every transition is moved up by 1.28 eV, which makes the least direct gap 4.31 eV, as in HSE06. That is also its band gap, to within 0.02 eV.", "The transition across r²SCAN's least direct gap, at the zone-boundary point k = (0.5, 0, 0.5), is forbidden or nearly so: its Kane energy 2|p|²/m is under 0.01 eV. The first transition at that point whose mean Kane energy is 1 eV or more lies 2.01 eV higher. But absorption is strong just above that gap, so the transition across the least direct gap doesn't describe the edge.", "Up to 11 eV, the mean ε₂, smoothed, has peaks of 2.1 at 4.6 eV, 2.4 at 5.4 eV, 2.1 at 6.1 eV and 4.2 at 10.3 eV.", "Spin–orbit coupling, which is left out, narrows the band gap by 0.06 eV, but hardly changes the least direct one."]}, "run_times": {"this_property": ["HSE06 single point with band energies (32 atoms, 3×3×3 k-mesh, bands at 3 k-points): 47 s on 16 vCPUs (AMD EPYC).", "r²SCAN single point with independent-particle optics, 2 runs (32 atoms, 54 k-points): 22 s (1 k-point for the optics, 91 empty bands) and 14 min (139 empty bands) on 16 vCPUs (AMD EPYC).", "Together these used 3.9 vCPU-hours."]}}